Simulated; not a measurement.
{"formula": "CeAmS3", "space_group": "Pnma", "property": "band gap", "method": {"name": "HSE06, without phonons or spin–orbit coupling", "program": "our DFT code", "known_error": "We have no test on such magnets, and in our tests on four magnetic dioxides of actinides HSE06 missed the measured gap by 0.3 eV on average."}, "notes": ["With americium this gap may depend on the code: in our one test, of its diiodide, VASP's was 0.4 eV narrower than our DFT code's.", "HSE06 with spin–orbit coupling isn't set up here for magnets.", "Spin–orbit coupling, which is left out, splits a partly filled f shell, and may change this gap markedly.", "The remaining notes are on the crystal's structure and ground state.", "One compound that might be among its lowest competing phases, Ce₄Am₁₁S₂₂ (structure by analogy, space group C2/m, with 37 atoms in its primitive cell), went uncalculated, so the energy above the hull may be too low.", "Nearly all the compounds of Am from which the hull is built are copies of like elements' compounds, so a missing competing phase is likelier than usual.", "r²SCAN leaves the 4f electron of trivalent Ce at the Fermi level, which can make an insulator a metal. A partly filled 4f shell has several states in r²SCAN, and a calculation can end in one that is up to 0.1 eV per atom above the lowest.", "A partly filled 5f shell has several states in r²SCAN, and a calculation can end in one that is up to 0.1 eV per atom above the lowest, with another gap and another ranking of the magnetic orders. In our tests against measurement, r²SCAN bound trivalent americium too weakly, by about 0.8 eV for each Am atom, and tetravalent by 0.4. So it can make americium divalent where it really isn't.", "The ground state's moments on americium are the spins alone, without the orbital moments that spin–orbit coupling brings. In trivalent americium, the usual kind, the orbital moment cancels the spin, so americium may really have no moment.", "r²SCAN puts the filled 5f levels of americium too high and the empty ones too low, which can close a gap.", "r²SCAN can give a metal moments that are too large, or that the real one lacks, and can choose the wrong order."], "caution": "The crystal's structure or ground state is in some doubt; see the notes after the results.", "structure": {"cell": {"a": 7.477, "b": 4.05, "c": 15.41}, "sites": [["Ce", "4c", 0.1332, 0.25, 0.2047], ["Am", "4c", 0.271, 0.25, 0.9587], ["S", "4c", 0.0088, 0.25, 0.3904], ["S", "4c", 0.1546, 0.25, 0.7813], ["S", "4c", 0.3741, 0.25, 0.567]], "relaxed_in": "r²SCAN", "starting_structure": "a guess, made by putting other elements into another crystal's structure, with its cell estimated from like compounds, by learned potentials and a fit to DFT's volumes"}, "values": {"band_gap_eV": 1.43, "gap_type": "direct", "valence_top_at": "Γ", "conduction_bottom_at": "Γ", "least_direct_gap_eV": 1.43, "band_gap_with_spin_orbit_eV": null}, "ground_state": {"method": "r²SCAN", "program": "our DFT code", "energy_above_hull_meV_per_atom": 24, "band_gap_eV": 0.0, "magnetic_order": "antiferromagnetic"}, "notes_on_the_results": {"notes": ["The structure was relaxed as a metal's, since r²SCAN leaves it no gap.", "The remaining notes are on the crystal's structure and ground state.", "One structure of this formula that might lie lower, CeAmS₃ (structure by analogy, space group P2_1/m, with 40 atoms in its primitive cell), went uncalculated, so the energy above the hull may be too low.", "A further run with spin–orbit coupling ended with markedly other moments than the ground state's, which may or may not be the coupling's doing."]}, "run_times": {"this_property": ["Our DFT code, HSE06 single point with band energies, 2 runs (20 atoms, 32 k-points, bands at 7 k-points, spin-polarised): 11 to 38 min each on 32 vCPUs (AMD EPYC).", "Our DFT code, PBEsol+U single point, 2 runs (20 atoms, 6 k-points, spin-polarised): 17 s to 2.7 min each on 4 vCPUs (AMD EPYC).", "Our DFT code, PBEsol+U search for the lowest filling of the orbitals (20 atoms, 6 k-points, spin-polarised, light settings): 2.2 min on 4 vCPUs (AMD EPYC).", "Together these used 27 vCPU-hours."]}}